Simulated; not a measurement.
{"formula": "CuCdCr4S8", "space_group": "F-43m", "property": "magnetic ground state among collinear orders", "method": {"name": "r²SCAN", "program": "dft", "known_error": "On metals of V to Ni other than oxides and halides in our tests, it told rightly whether a magnet has a net moment or is an antiferromagnet in 82 of 96, made strong magnets' net moments 14% too large on average, and gave moments to 13 of 22 that have no magnetic order. Its competing phases and elements may have used any of our builds. Put on one zero, their energies agreed within 0.13 meV per atom in nine of ten, but about one magnetic run in fifty ended in another state."}, "notes": ["The moments are spins alone, and a site's is that within a sphere whose radius is about 0.4 of its atom's shortest bond.", "A label such as S1 counts that element's sites, in the structure's order.", "The polarisation is averaged over about 0.1 eV.", "Moments that are too large can reverse the polarisation's sign, as they do in iron.", "In our tests r²SCAN made most magnetic metals' net moments too large, a few by over half. A weak moment can be several times too large, and even a large one may not be real.", "Without a U, r²SCAN can turn an insulating sulfide or selenide with moments into a metal, as r²SCAN did GaV₄S₈ in our tests, though most such metals had no gap in HSE06 either."], "caution": "Some of these results are doubtful; see the notes after them.", "values": {"magnetic_order": "ferromagnetic", "kind_of_order_is_decided_in_this_method": true, "net_moment_μB_per_formula_unit": 11.0, "magnetisation_T": 0.5, "site_moments_μB": {"Cu": -0.21, "Cr": 2.75, "S1": -0.12, "S2": -0.13}, "spin_polarisation_at_fermi_level_percent": 95, "list_of_orders": [{"order": "parallel spins", "energy_meV_per_magnetic_atom": 0}, {"order": "spins opposed in half of the Cr–Cr pairs at 3.51 Å, none at 3.61 Å and half at 6.17 Å", "energy_meV_per_magnetic_atom": 18.2}, {"order": "spins opposed in 2/3 of the Cr–Cr pairs at 3.51 Å, none at 3.61 Å and 2/3 at 6.17 Å", "energy_meV_per_magnetic_atom": 21}, {"order": "spins opposed in none of the Cr–Cr pairs at 3.51 Å, 2/3 at 3.61 Å and 2/3 at 6.17 Å", "energy_meV_per_magnetic_atom": 45}]}, "structure": {"cell": {"a": 10.073}, "sites": [["Cu", "4a", 0, 0, 0], ["Cd", "4c", 0.25, 0.25, 0.25], ["Cr", "16e", 0.6269, 0.6269, 0.6269], ["S", "16e", 0.3902, 0.3902, 0.3902], ["S", "16e", 0.8671, 0.8671, 0.8671]], "relaxed_in": "r²SCAN", "starting_structure": "a calculated one, made by putting other elements into a structure from the Materials Project or the Crystallography Open Database and relaxing it with the learned potential PET-OMat"}, "ground_state": {"method": "r²SCAN", "program": "dft", "energy_above_hull_meV_per_atom": 24}, "notes_on_the_results": {"notes": ["By their coarse meshes of k-points, the list's energies can be several meV off.", "This is the lowest state found from seven collinear starts. The list's distances and energies, per Cr, are from rougher runs with fewer k-points, on the structure relaxed from parallel spins. With the two compared states relaxed and with the full k-points, the best other state lies 12.8 meV per Cr higher. The list leaves out further states, from +54 up.", "The ground state's Fermi level lies about 0.2 eV below a gap of about 0.9 eV, with 1 hole between them for every 14 atoms. The minority spin has a gap of 1.16 eV, with the Fermi level within 0.05 eV of its lower edge."]}}